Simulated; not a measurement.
{"formula": "Zn2Ga4Sn", "space_group": "C2/m", "property": "Bader charges", "method": {"name": "r²SCAN, with Bader's analysis of the density", "program": "our DFT code", "known_error": "In our tests on over 100 crystals, our DFT code's and VASP's mean charges of an element differed by 0.01 e in the median, and by about 0.3 e at most, in perchlorates, where our DFT code's match a calculation with all the electrons."}, "notes": ["A Bader charge is not an oxidation state: in a salt it's usually smaller, and in an alloy it also counts how the atoms share the space.", "Our own script averages the atoms' charges, and gives any maximum of the density on a bond between two like atoms of a non-metal or metalloid to those atoms.", "Electrons between the atoms, as in an electride, count as an atom's unless the density has a maximum there.", "The values leave out spin–orbit coupling.", "The remaining notes are on the crystal's structure and ground state.", "r²SCAN puts grey tin, the reference for Sn, about 0.1 eV per atom too far below white tin, the metal (against the real difference in Mehl et al., arXiv:2010.07168). So a metal's formation energy can be about 0.1 eV too high for each Sn atom, as our fit to measured intermetallics also finds, with a wide scatter. That changes its energy above the hull only where elemental Sn is a competing phase."], "values": {"mean_charges_e": {"Zn": 0.06, "Ga": -0.09, "Sn": 0.24}, "mean_basin_volumes_Å3": {"Zn": 15.6, "Ga": 18.4, "Sn": 24.2}}, "structure": {"cell": {"a": 9.313, "b": 6.604, "c": 4.932, "beta": 121.64}, "sites": [["Zn", "4i", 0.4898, 0, 0.2406], ["Ga", "8j", 0.2032, 0.197, 0.7014], ["Sn", "2a", 0, 0, 0]], "relaxed_in": "r²SCAN", "starting_structure": "a calculated one from the Alexandria database"}, "ground_state": {"method": "r²SCAN", "program": "our DFT code", "energy_above_hull_meV_per_atom": 129, "magnetic_order": "none"}, "run_times": {"this_property": ["Our DFT code, r²SCAN single point with Bader charges (7 atoms, 720 k-points): 10 s on 16 vCPUs (AMD EPYC)."]}}